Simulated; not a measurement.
{"formula": "Ba3PbCl4F4", "space_group": "P4mm", "property": "band gap", "method": {"name": "HSE06, without phonons or spin–orbit coupling, but for the values that name the coupling", "program": "dft", "known_error": "In our tests on ten halides of Tl or Pb, HSE06 without spin–orbit coupling missed the measured gap by 0.3 eV on average, either way."}, "notes": ["The change that spin–orbit coupling makes to the gap is from HSE06 made self-consistent with it.", "In our tests on five halides of Tl or Pb, HSE06's gap with the coupling was 0.4 to 1.0 eV narrower than the measured one."], "structure": {"cell": {"a": 4.34, "c": 14.426}, "sites": [["Ba", "1a", 0, 0, 0], ["Ba", "1a", 0, 0, 0.4894], ["Ba", "1b", 0.5, 0.5, 0.6989], ["Pb", "1b", 0.5, 0.5, 0.1991], ["Cl", "1a", 0, 0, 0.2676], ["Cl", "1a", 0, 0, 0.7752], ["Cl", "1b", 0.5, 0.5, 0.4143], ["Cl", "1b", 0.5, 0.5, 0.9255], ["F", "2c", 0.5, 0, 0.1039], ["F", "2c", 0.5, 0, 0.5947]], "relaxed_in": "r²SCAN", "starting_structure": "a calculated one, made by putting other elements into a structure from the Materials Project or the Crystallography Open Database and relaxing it with the learned potential PET-OMat"}, "values": {"band_gap_eV": 5.55, "gap_type": "indirect", "valence_top_at": "X", "conduction_bottom_at": "Z", "least_direct_gap_eV": 5.62, "least_direct_gap_at": "R", "band_gap_with_spin_orbit_eV": 4.93, "gap_type_with_spin_orbit": "indirect, but nearly direct", "least_direct_gap_with_spin_orbit_eV": 4.96}, "ground_state": {"method": "r²SCAN", "program": "dft", "energy_above_hull_meV_per_atom": 9, "band_gap_eV": 4.9, "band_gap_with_spin_orbit_eV": 4.26, "magnetic_order": "none"}, "run_times": {"this_property": ["HSE06 single point with band energies, 2 runs (12 atoms): 12 s (18 k-points, bands at 6 k-points) and 15 s (16 k-points, bands at 4 k-points) on 16 vCPUs (AMD EPYC).", "HSE06+SOC single point with band energies (12 atoms, 16 k-points, bands at 4 k-points): 52 s on 16 vCPUs (AMD EPYC).", "Together these used 21 vCPU-minutes."]}}